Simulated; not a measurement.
{"formula": "Cd3ZnSe4", "space_group": "P-43m", "property": "Pockels effect", "method": {"name": "r²SCAN perturbation theory for χ⁽²⁾, the Raman tensors and the Born charges, and r²SCAN+rVV10 finite displacements for the vibrations at Γ, in a clamped cell at 0 K and at low optical frequency", "program": "The DFT code, with our own scripts for combining those by Veithen, Gonze and Ghosez's formula", "known_error": "In our tests on three crystals whose gaps in r²SCAN are under 1.5 eV, CdSe's r was 0.9 times the measured one, GaAs's 1.4 times, and CuCl's had the wrong sign."}, "notes": ["r is in Voigt's notation, with x, y and z along a, b and c. Symmetry gives the entries that aren't listed, and all change sign in the inverted crystal.", "Each largest value is over all polarisations of the light and directions of the field. The field's sense, which isn't given, is the one that makes r positive, and its parts' signs follow that.", "A field E changes the refractive index n by −n³rE/2.", "A direction in square brackets is a lattice vector's.", "The remaining notes are on the crystal's structure and ground state.", "The gap in r²SCAN+rVV10 is typically 20 to 30% too narrow, by our tests."], "values": {"largest_r_pm_per_V": 4.08, "largest_n3r_pm_per_V": 68.1, "largest_n3r_over_the_permittivity_along_the_field_pm_per_V": 6.92, "of_the_largest_r": {"light_polarised": "along [111]", "field": "along [111]", "electrons_part_pm_per_V": 3.28, "ions_part_pm_per_V": 0.8, "clamped_permittivity_along_the_field": 9.84, "vibrations_that_give_most": [{"frequency_cm-1": 174, "part_pm_per_V": 0.3, "kinetic_energy": "62% on Se and 33% on Cd"}, {"frequency_cm-1": 197, "part_pm_per_V": 0.21, "kinetic_energy": "56% on Se and 43% on Zn"}, {"frequency_cm-1": 51, "part_pm_per_V": 0.2, "kinetic_energy": "46% on Cd, 29% on Se and 25% on Zn"}]}, "r_pm_per_V": {"r41": -3.54}, "electrons_parts_pm_per_V": {"r41": -2.84}, "ions_parts_pm_per_V": {"r41": -0.69}, "refractive_index": 2.555}, "structure": {"cell": {"a": 5.984}, "sites": [["Cd", "3c", 0, 0.5, 0.5], ["Zn", "1a", 0, 0, 0], ["Se", "4e", 0.2376, 0.2376, 0.2376]], "relaxed_in": "r²SCAN+rVV10", "starting_structure": "a calculated one from the Materials Project"}, "ground_state": {"method": "r²SCAN+rVV10", "program": "dft", "energy_above_hull_meV_per_atom": 9, "magnetic_order": "none"}, "notes_on_the_results": {"notes": ["The electrons' response keeps r²SCAN's own gap, which is about 1.2 eV on its k-mesh, though a mesh can miss the band edges. The cell is clamped, as above its acoustic resonances, so the part that a piezoelectric strain adds is left out.", "The product n³r is largest for about the same light and field as r.", "The ratio of n³r to the clamped permittivity along the field is largest for about the same light and field as r."]}, "run_times": {"this_property": ["r²SCAN DFPT Raman tensors and χ⁽²⁾ with their ground state (8 atoms, 4×4×4 k-mesh, 8×8×8 k-mesh for the density and further k-points of its own for the field's response): 12 s on one H100 GPU.", "r²SCAN+rVV10 finite-difference Γ-point phonons with their ground state (8 atoms, 108 k-points): 77 s on 4 vCPUs (Intel Xeon 6975P-C).", "r²SCAN DFPT permittivity and Born charges with their ground state (8 atoms, 108 k-points, 500-point k-mesh for the density and further k-points of its own for the field's response): 2.0 min on 4 vCPUs (Intel Xeon Platinum 8488C).", "Together these used 13 vCPU-minutes and 12 s of an H100."]}}